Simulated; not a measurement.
{"series": "Selective deposition: HfCp₂Me₂ [bis(cyclopentadienyl)dimethylhafnium], with no inhibitor, on two surfaces. The first is bare Cu(111), and the second is each member in turn", "what_changes": "the second surface", "about": "These values are gathered from the members' own records, and the series may have further members that aren't given here. A pair of members is compared in the methods that have both. The methods disagree on it if two put it in opposite orders, each by more than any stated margin, and it's otherwise too close to tell if one is within that margin. Signs are counted likewise. A percentage is null where the mean size is within the margin. Agreement between methods doesn't show that they're right.", "quantities": [{"quantity": "the precursor's binding energy on the first clean surface less that on the second, in eV, which is negative where the first binds it more strongly", "methods_and_checks": ["Plane-wave PAW DFT, on periodic slabs. Learned potentials quenched any glass and proposed the poses and paths, and r²SCAN+rVV10 refined the lowest, so it gives the structures, bond lengths and charges. The other functionals' energies are single points on those structures, with hybrids only where the slab has a gap. A lower pose or path may exist, and only a few sorts of first reaction were searched. This method's transition states missed our check against measurements: r²SCAN+rVV10 put 18 of 19, mostly of small molecules on silicon and metals, lower against the gas than experiments do, and was off by 0.38 eV on average (76% of their mean size, or 3.7 decades in a rate at 250 °C), and rev-vdW-DF2 by 0.30 eV (59%). A second check judged r²SCAN+rVV10's mean errors by pass marks that we fixed beforehand. Its measurements are mostly of small molecules, and its desorptions mostly of weakly bound ones, near 200 K. The 55 free-energy barriers to desorption from metals were 22% off, mostly too high, which passes, but is no better than guessing one value for all (rev-vdW-DF2 was 30% off, mostly too low, and misses). Without Au and Ag r²SCAN+rVV10's error is 32%, which would miss. The 31 on bare oxides and graphite were 18% off, which passes (rev-vdW-DF2 was 29% off, and misses). The 20 prefactors of desorption were 1.5 decades off, mostly too high, which only just passes, but is no better than guessing one value for all. The 16 free-energy barriers to a first reaction on metals were 26% off, mostly too low, which misses (rev-vdW-DF2 was 26% off, mostly too low, and misses). The 14 free-energy barriers to a layer's decomposition on metals were 51% off, mostly too high, which misses, and is no better than guessing one value for all (rev-vdW-DF2 was 50% off, and misses). The worst was four times too high, in a perfect layer that left its fragments no free site, and 3 more layers gave no value. The 10 chances that a precursor reacts at a collision were 4.2 decades off, too high in 8, which misses, and is no better than guessing one value for all (rev-vdW-DF2 was 4.0 decades off, too high in 8, and misses). About half of those references are our estimates from the dose that saturates a face, whereas the calculation is for its best site. The 12 chances that H₂ or CH₄ reacts at a collision with a metal were 1.6 decades off, too high in 12, which passes (rev-vdW-DF2 was 1.0 decades off, too high in 10, and passes). The 43 full layers' densities were 27% off, which misses. On metals the outcome was right for 42 of 43 molecules that react on heating, and 18 of 27 that leave whole, which misses. Another 5 of its slowest cases hadn't ended. No rate was checked for a precursor of Mo, Ru or Hf, on a native oxide, or for any precursor on a layer. These are calculated steps on ideal slabs, and no forecast of whether or where a film grows, even where the methods agree. A rule that we built on such steps called 22 of 50 published cases of selective deposition rightly (44%), where always saying “no selectivity” gets 25."], "members": [{"member": "AlN(0001), with NH₂ on three in four of the top Al atoms and NH₃ on the rest", "r²SCAN+rVV10": -0.25, "rev-vdW-DF2": -0.11, "optB88-vdW": -0.04}, {"member": "amorphous Al₂O₃ with 7.2 OH per nm²", "note": "Its binding on Al₂O₃ has these doubts. One of the face's protons moved to, or well towards, another atom under the bound molecule. The binding includes that, and no barrier to it was searched for.", "r²SCAN+rVV10": 0.09, "rev-vdW-DF2": 0.13, "optB88-vdW": 0.24}, {"member": "amorphous HfO₂ with 6.7 OH per nm²", "r²SCAN+rVV10": 0.29, "rev-vdW-DF2": 0.32, "optB88-vdW": 0.47}, {"member": "amorphous SiO₂ with 4.1 OH per nm²", "r²SCAN+rVV10": 0.27, "rev-vdW-DF2": 0.39, "optB88-vdW": 0.57}, {"member": "amorphous Ta₂O₅ with 4.7 OH per nm²", "r²SCAN+rVV10": 0.46, "rev-vdW-DF2": 0.46, "optB88-vdW": 0.62}, {"member": "amorphous TiO₂ with 4.1 OH per nm²", "r²SCAN+rVV10": 0.17, "rev-vdW-DF2": 0.21, "optB88-vdW": 0.38}, {"member": "hydroxylated monoclinic ZrO₂(-111), with 4.5 bridging OH per nm²", "note": "Its binding on ZrO₂ has these doubts. The face has rearranged under the bound molecule, in that 1 of its Zr–O bonds parted. The binding includes that, and no barrier to it was searched for.", "r²SCAN+rVV10": 0.15, "rev-vdW-DF2": 0.21, "optB88-vdW": 0.27}, {"member": "methylated amorphous SiO₂ (a model of SiOCH), with 2.8 Si–CH₃ and 1.4 OH per nm²", "r²SCAN+rVV10": -0.18, "rev-vdW-DF2": -0.02, "optB88-vdW": 0.07}, {"member": "β-Si₃N₄(0001) with 6.0 OH and 6.0 NH per nm²", "r²SCAN+rVV10": -0.23, "rev-vdW-DF2": -0.11, "optB88-vdW": -0.06}], "agreement": {"margin": 0.05, "all methods": {"on_each_member's_sign": {"agree": 7, "disagree": 1, "too_close_to_tell": 1}, "on_each_pair's_order": {"agree": 30, "disagree": 0, "too_close_to_tell": 6}}, "rev-vdW-DF2 against r²SCAN+rVV10": {"on_each_member's_sign": {"agree": 8, "disagree": 0, "too_close_to_tell": 1}, "on_each_pair's_order": {"agree": 32, "disagree": 0, "too_close_to_tell": 4}, "mean_difference": 0.0789, "mean_absolute_difference_as_percent_of_the_mean_size": 34.0, "mean_absolute_difference_in_changes_between_members_as_percent_of_their_mean_size": 22.5}, "optB88-vdW against r²SCAN+rVV10": {"on_each_member's_sign": {"agree": 7, "disagree": 1, "too_close_to_tell": 1}, "on_each_pair's_order": {"agree": 30, "disagree": 0, "too_close_to_tell": 6}, "mean_difference": 0.194, "mean_absolute_difference_as_percent_of_the_mean_size": 83.7, "mean_absolute_difference_in_changes_between_members_as_percent_of_their_mean_size": 21.6}}}]}